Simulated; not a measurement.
{"formula": "C8H9N3O2", "space_group": "P-1", "property": "electric field gradients and quadrupole couplings", "method": {"name": "r²SCAN+rVV10", "program": "dft", "known_error": "In our tests on 74 crystals, 83 quadrupole couplings of various elements lay typically 10% from the measured ones, and within 25% four times in five, though small ones can be far off."}, "notes": ["The gradients are for atoms at rest. Vzz is the tensor's principal value of largest size. A coupling is the size of eQVzz/h, for the isotope's tabulated quadrupole moment Q (Stone, IAEA, INDC(NDS)-0833, 2021). A site's number counts its element's sites in the structure's order.", "Our tests had no ²H, and no ¹⁴N in a molecule. Where water or a CH₃, NH₃ or NH₄ group turns, a measured coupling is an average, and can be far smaller.", "The remaining notes are on the crystal's structure and ground state.", "In a crystal of molecules, the gap in r²SCAN+rVV10 was typically 35 to 45% narrower than by G₀W₀ in our tests."], "caution": "Some of these results are doubtful; see the notes after them.", "structure": {"cell": {"a": 3.763, "b": 8.818, "c": 12.5, "alpha": 70.06, "beta": 81.5, "gamma": 78.68}, "sites": [["C", "2i", 0.0115, 0.1913, 0.2082], ["C", "2i", 0.0389, 0.9143, 0.6835], ["C", "2i", 0.1439, 0.0152, 0.8164], ["C", "2i", 0.2323, 0.1362, 0.8531], ["C", "2i", 0.2364, 0.189, 0.6235], ["C", "2i", 0.3136, 0.2762, 0.7691], ["C", "2i", 0.3415, 0.3455, 0.4301], ["C", "2i", 0.4018, 0.3937, 0.9051], ["H", "2i", 0.0156, 0.9091, 0.6001], ["H", "2i", 0.0931, 0.31, 0.185], ["H", "2i", 0.1376, 0.4512, 0.4314], ["H", "2i", 0.1368, 0.3756, 0.9524], ["H", "2i", 0.2249, 0.1179, 0.9434], ["H", "2i", 0.3589, 0.3231, 0.3492], ["H", "2i", 0.3942, 0.7077, 0.0528], ["H", "2i", 0.3967, 0.6355, 0.5547], ["H", "2i", 0.4692, 0.5095, 0.9025], ["O", "2i", 0.2366, 0.199, 0.5153], ["O", "2i", 0.3947, 0.4062, 0.7884], ["N", "2i", 0.0533, 0.8691, 0.8735], ["N", "2i", 0.1388, 0.0479, 0.699], ["N", "2i", 0.3229, 0.3013, 0.6551]], "relaxed_in": "r²SCAN+rVV10", "starting_structure": "a measured one from the Crystallography Open Database"}, "values": {"sites": {"C1": {"Vzz_1e21_V_per_m2": -1.9, "asymmetry": 0.81}, "C2": {"Vzz_1e21_V_per_m2": 2.7, "asymmetry": 0.67}, "C3": {"Vzz_1e21_V_per_m2": -2.7, "asymmetry": 0.29}, "C4": {"Vzz_1e21_V_per_m2": -0.86, "asymmetry": 0.62}, "C5": {"Vzz_1e21_V_per_m2": -1.58, "asymmetry": 0.12}, "C6": {"Vzz_1e21_V_per_m2": -2.29, "asymmetry": 0.17}, "C7": {"Vzz_1e21_V_per_m2": 5.55, "asymmetry": 0.01}, "C8": {"Vzz_1e21_V_per_m2": 4.7, "asymmetry": 0.07}, "H1": {"Vzz_1e21_V_per_m2": 2.98, "asymmetry": 0.12, "isotope": "2H", "quadrupole_coupling_size_MHz": 0.206, "highest_NQR_line_MHz": 0.16}, "H2": {"Vzz_1e21_V_per_m2": 2.97, "asymmetry": 0.08, "isotope": "2H", "quadrupole_coupling_size_MHz": 0.205, "highest_NQR_line_MHz": 0.158}, "H3": {"Vzz_1e21_V_per_m2": 2.71, "asymmetry": 0.1, "isotope": "2H", "quadrupole_coupling_size_MHz": 0.187, "highest_NQR_line_MHz": 0.145}, "H4": {"Vzz_1e21_V_per_m2": 2.68, "asymmetry": 0.1, "isotope": "2H", "quadrupole_coupling_size_MHz": 0.185, "highest_NQR_line_MHz": 0.143}, "H5": {"Vzz_1e21_V_per_m2": 2.77, "asymmetry": 0.11, "isotope": "2H", "quadrupole_coupling_size_MHz": 0.191, "highest_NQR_line_MHz": 0.149}, "H6": {"Vzz_1e21_V_per_m2": 2.83, "asymmetry": 0.09, "isotope": "2H", "quadrupole_coupling_size_MHz": 0.195, "highest_NQR_line_MHz": 0.151}, "H7": {"Vzz_1e21_V_per_m2": 2.58, "asymmetry": 0.07, "isotope": "2H", "quadrupole_coupling_size_MHz": 0.179, "highest_NQR_line_MHz": 0.137}, "H8": {"Vzz_1e21_V_per_m2": 2.82, "asymmetry": 0.09, "isotope": "2H", "quadrupole_coupling_size_MHz": 0.195, "highest_NQR_line_MHz": 0.15}, "H9": {"Vzz_1e21_V_per_m2": 2.78, "asymmetry": 0.1, "isotope": "2H", "quadrupole_coupling_size_MHz": 0.192, "highest_NQR_line_MHz": 0.149}, "O1": {"Vzz_1e21_V_per_m2": 16.5, "asymmetry": 0.55, "isotope": "17O", "quadrupole_coupling_size_MHz": 10.2, "highest_NQR_line_MHz": 2.9}, "O2": {"Vzz_1e21_V_per_m2": 16.8, "asymmetry": 0.67, "isotope": "17O", "quadrupole_coupling_size_MHz": 10.4, "highest_NQR_line_MHz": 2.91}, "N1": {"Vzz_1e21_V_per_m2": -7.01, "asymmetry": 0.42, "Vzz_axis": "at 52° to its shortest bond (to C)", "isotope": "14N", "quadrupole_coupling_size_MHz": 3.47, "highest_NQR_line_MHz": 2.97}, "N2": {"Vzz_1e21_V_per_m2": -4.85, "asymmetry": 0.33, "Vzz_axis": "at 89° to its shortest bond (to C)", "isotope": "14N", "quadrupole_coupling_size_MHz": 2.4, "highest_NQR_line_MHz": 2.0}, "N3": {"Vzz_1e21_V_per_m2": -7.33, "asymmetry": 0.48, "Vzz_axis": "at 58° to its shortest bond (to C)", "isotope": "14N", "quadrupole_coupling_size_MHz": 3.62, "highest_NQR_line_MHz": 3.15}}}, "ground_state": {"method": "r²SCAN+rVV10", "program": "dft", "energy_above_hull_meV_per_atom": 256, "magnetic_order": "none"}, "notes_on_the_results": {"notes": ["By Löwdin's projections, N1's p orbital along the axis of Vzz holds 1.57 electrons, and the two across it 1.19 each on average; N2's p orbital along the axis of Vzz holds 1.47 electrons, and the two across it 1.21 each on average; N3's p orbital along the axis of Vzz holds 1.58 electrons, and the two across it 1.21 each on average. These counts move charge from anions to cations, so they compare only between sites with like neighbours, and to about 0.03 electron. In our tests such counts followed large changes of a gradient, but not always those of about 10%.", "Where the asymmetry is near 1, Vzz's sign and axis say little."]}, "run_times": {"this_property": ["r²SCAN+rVV10 single point with electric field gradients (44 atoms, 120 k-points): 14 s on 16 vCPUs (AMD EPYC).", "r²SCAN+rVV10 single point (44 atoms, 120 k-points): 24 s on 16 vCPUs (AMD EPYC).", "Together these used 10 vCPU-minutes."]}}